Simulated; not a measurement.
{"title": "SiH₄(g) → SiH₃* + H*, at two top atoms that face each other across a trough (bare Ga and bare As) on GaAs(110)", "sort": "dissociative adsorption", "process": "epitaxy on GaAs from the vapour, or its doping, pretreatment or contamination", "equation": "SiH₄(g) → SiH₃* + H*", "surface": "GaAs(110): unreconstructed, and the face of cleavage rather than the usual one of growth. It is clean. The site is two top atoms that face each other across a trough (Ga and As), which are bare. In the equation, * marks a group on the surface.", "molecules": ["silane"], "series": [{"series": "dissociative adsorption, as the site changes (reaction: SiH₄(g) → SiH₃* + H*; crystal: GaAs; face: (110); cover of the other sites: none)", "what_changes": "the site", "here": "at two top atoms that face each other across a trough (bare Ga and bare As)"}, {"series": "dissociative adsorption, as the reaction changes (crystal: GaAs; face: (110); cover of the other sites: none; at two top atoms that face each other across a trough (bare Ga and bare As))", "what_changes": "the reaction", "here": "SiH₄(g) → SiH₃* + H*"}, {"series": "dissociative adsorption, as the crystal changes (reaction: SiH₄(g) → SiH₃* + H*; face: (110); cover of the other sites: none; site: two top atoms that face each other across a trough)", "what_changes": "the crystal", "here": "GaAs, at two top atoms that face each other across a trough (bare Ga and bare As)"}], "method": {"slab": "The slab has 5 atomic layers, and was built at the bulk's r²SCAN+rVV10 lattice constants. Its lowest layer is held, as is the underside's ending of H. The top's reconstruction and cover were chosen, and weren't tested against others. For this record DFT relaxed all but the 24 held atoms of the slab's 72 (Ga₃₀As₃₀H₁₂), in a periodic cell of 11.98 by 11.30 Å at 90° (1.35 nm²) that is 25 Å high.", "dft": "Plane-wave PAW DFT in our DFT code, with a cutoff of 510 eV (around which the plane waves fade out), a 2×2 mesh of k-points shifted from Γ by 0.5 and 0.5 of a step, Gaussian smearing of 0.02 eV and a dipole correction. Each gas is one molecule in a box, at the same cutoff. Structures were converged on r²SCAN+rVV10's own forces, to 0.03 eV/Å unless a doubt says otherwise, by our optimiser, in which a learned potential only chooses the next point. Each energy is then a single point with a search for lower electronic states, magnetic ones included. The values in HSE06-D3(BJ), rev-vdW-DF2, RPBE and ωB97M-V are such single points on r²SCAN+rVV10's structures, and not those methods' own minima or saddles. RPBE has no dispersion term, so can put a state that dispersion binds, as it does a large adsorbed molecule, far too high.", "search": "Paths were searched with the potential PET-MAD (PET-MAD-S 1.6, learned from r²SCAN without spin), with D3(BJ) added. From 2 choices of reacting atoms it relaxed 97 poses with the bonds half made, tried to climb from 7 of them to saddles, and drove the bonds from 10 other starts, and found 14 paths, repeats included. The choices were of these sorts: SiH₃ goes to the Ga atom and H to the As atom; SiH₃ goes to the As atom and H to the Ga atom. 3 of the lowest paths were then tried in DFT. The record gives one that runs downhill from the gas if there is one, and otherwise the lowest, preferring those without side reactions. Each saddle has a negative curvature in DFT, and was followed down on both sides. A lower path, or another reaction altogether, may exist. Any barrier between the gas and the path's start wasn't searched for in DFT.", "zero_point_terms": "They are harmonic, from the vibrations of 13 atoms at and around the reacting bonds, with all the others held. Each is for r²SCAN+rVV10's own states, and needn't suit a method whose value is between others.", "warnings": "The optimiser's points go through the program's interface for dynamics, which can warn of a trajectory's energy whenever the search jumps to an unrelated structure. A real change of electronic state at a given structure shows against its single point, and is then listed as a doubt."}, "known_errors": ["This sort of step missed our check against measurements. Against 3 measured activation energies of hydrides' and HCl's sticking on Si(001) and Ge(001), with zero-point terms added and the lowest of our mechanisms for each, r²SCAN+rVV10 was off by 0.33 eV on average (98% of their mean size), and too low in each. On the same structures the error was 0.26 eV (77%) in HSE06-D3(BJ), 0.21 eV (62%) in rev-vdW-DF2, 0.19 eV (57%) in RPBE. An apparent activation energy of sticking is only a rough measure of the saddle's energy from the gas.", "In 94 random steps of this kind, a second search with two to four times the tries found a path more than 0.1 eV lower, or one with no barrier, in 6, where barriers averaged 1.0 eV. Six slower ones hadn't ended, and neither search can find a mechanism that wasn't among its routes.", "On our structures, mostly of non-metals, VASP's single points repeated 133 of r²SCAN+rVV10's barriers to 0.008 eV on average (1% of their mean size), and 159 reaction energies to 0.012 eV (1%). A finer k-mesh moved such values by under 0.01 eV on average (under 1%), and by 0.17 eV at most.", "Energies are electronic ones, extrapolated to no smearing, with no zero-point, thermal or entropy terms and no spin–orbit coupling. They hold for this slab and coverage, and the slab's size wasn't varied for this case."], "reacting_bonds": {"site_and_mechanism": "SiH₃ goes to the As atom and H to the Ga atom", "bonds_to_form": ["Si73–As8", "H74–Ga5"], "bonds_to_break": ["Si73–H74"]}, "outcome": "One saddle was found on the path.", "values": [{"quantity": "barrier", "definition": "The energy of the saddle less that of the path's start.", "eV": {"r²SCAN+rVV10": 0.55, "HSE06-D3(BJ)": 0.47, "rev-vdW-DF2": 0.63, "RPBE": 0.85, "ωB97M-V": 0.66}, "agreement": "The slab's 4 methods with dispersion span 0.19 eV, or 35% of r²SCAN+rVV10's value.", "zero_point_term_to_add_eV": {"r²SCAN+rVV10": -0.01}}, {"quantity": "saddle's energy from the gas", "definition": "The energy of the saddle less that of the reactants apart. It's negative where the saddle lies below the gas's level.", "eV": {"r²SCAN+rVV10": 0.2, "HSE06-D3(BJ)": 0.01, "rev-vdW-DF2": 0.35, "RPBE": 1.01, "ωB97M-V": 0.27}, "agreement": "The slab's 4 methods with dispersion agree on the sign, and span 0.34 eV, or 170% of r²SCAN+rVV10's value. RPBE, without dispersion, has the same sign as r²SCAN+rVV10.", "zero_point_term_to_add_eV": {"r²SCAN+rVV10": 0.03}}, {"quantity": "reverse barrier", "definition": "The energy of the saddle less that of the path's end.", "eV": {"r²SCAN+rVV10": 0.48, "HSE06-D3(BJ)": 0.43, "rev-vdW-DF2": 0.49, "RPBE": 0.63, "ωB97M-V": 0.55}, "agreement": "The slab's 4 methods with dispersion span 0.12 eV, or 25% of r²SCAN+rVV10's value.", "zero_point_term_to_add_eV": {"r²SCAN+rVV10": 0.0}}, {"quantity": "largest rise", "definition": "Each method's own largest rise from one state to a later one, between the reactants and the products, among the states that it calculated. In r²SCAN+rVV10 it's from the path's start to the saddle.", "eV": {"r²SCAN+rVV10": 0.55, "HSE06-D3(BJ)": 0.47, "rev-vdW-DF2": 0.63, "RPBE": 1.01, "ωB97M-V": 0.66}, "agreement": "The slab's 4 methods with dispersion span 0.19 eV, or 35% of r²SCAN+rVV10's value.", "zero_point_term_to_add_eV": {"r²SCAN+rVV10": -0.01}}, {"quantity": "adsorption energy", "definition": "The energy of the path's start less that of the reactants apart. It's negative where the gas binds, before it reacts. Only places near the reacting sites were searched.", "eV": {"r²SCAN+rVV10": -0.35, "HSE06-D3(BJ)": -0.47, "rev-vdW-DF2": -0.28, "RPBE": 0.15, "ωB97M-V": -0.38}, "agreement": "The slab's 4 methods with dispersion agree on the sign, and span 0.19 eV, or 54% of r²SCAN+rVV10's value. RPBE, without dispersion, has the opposite sign to r²SCAN+rVV10.", "zero_point_term_to_add_eV": {"r²SCAN+rVV10": 0.04}}, {"quantity": "reaction energy", "definition": "The energy of the path's end less that of the reactants apart. It's negative where the step releases energy. The product is the minimum in which this path ends, and may not be the lowest.", "eV": {"r²SCAN+rVV10": -0.28, "HSE06-D3(BJ)": -0.42, "rev-vdW-DF2": -0.14, "RPBE": 0.37, "ωB97M-V": -0.28}, "agreement": "The slab's 4 methods with dispersion agree on the sign, and span 0.28 eV, or 100% of r²SCAN+rVV10's value. RPBE, without dispersion, has the opposite sign to r²SCAN+rVV10.", "zero_point_term_to_add_eV": {"r²SCAN+rVV10": 0.03}}], "rate_constants": {"about": "log₁₀ of rates in s⁻¹ over one saddle at one site, by harmonic transition-state theory. Each takes its method's energies, and r²SCAN+rVV10's quantum vibrations of the atoms that the zero-point terms cover, with those under 50 cm⁻¹ raised to that. The spread is that of the methods with dispersion. It isn't the whole error, since tunnelling, other paths, anharmonic motion and the other atoms' entropy are left out. None is given where a barrier is too low for the theory, or from a molecule that the method binds by under 3kT. They haven't been checked against measurements, and aren't rates of growth or etching.", "tables": [{"of": "From the gas over the saddle. It's for a free site and an ideal gas at 1 Torr, and holds while adsorbed molecules mostly desorb again. None is given where they would mostly fill the site.", "rates": [{"celsius": 400, "log10_per_second": {"r²SCAN+rVV10": 0.0, "HSE06-D3(BJ)": 1.5, "rev-vdW-DF2": -1.1, "RPBE": -6.0, "ωB97M-V": -0.5}, "spread_in_decades": 2.6}, {"celsius": 550, "log10_per_second": {"r²SCAN+rVV10": 0.4, "HSE06-D3(BJ)": 1.6, "rev-vdW-DF2": -0.5, "RPBE": -4.5, "ωB97M-V": 0.0}, "spread_in_decades": 2.1}, {"celsius": 700, "log10_per_second": {"r²SCAN+rVV10": 0.7, "HSE06-D3(BJ)": 1.7, "rev-vdW-DF2": -0.1, "RPBE": -3.5, "ωB97M-V": 0.3}, "spread_in_decades": 1.8}]}, {"of": "From the path's start over the saddle. The molecule can desorb instead, so this doesn't rank gases by how readily they react.", "rates": [{"celsius": 400, "log10_per_second": {"r²SCAN+rVV10": 7.0, "HSE06-D3(BJ)": 7.6, "rev-vdW-DF2": 6.4, "RPBE": null, "ωB97M-V": 6.2}, "spread_in_decades": 1.4}, {"celsius": 550, "log10_per_second": {"r²SCAN+rVV10": 7.7, "HSE06-D3(BJ)": 8.2, "rev-vdW-DF2": 7.2, "RPBE": null, "ωB97M-V": 7.1}, "spread_in_decades": 1.1}, {"celsius": 700, "log10_per_second": {"r²SCAN+rVV10": 8.2, "HSE06-D3(BJ)": 8.6, "rev-vdW-DF2": null, "RPBE": null, "ωB97M-V": 7.7}}]}, {"of": "Backwards from the path's end over the saddle.", "rates": [{"celsius": 400, "log10_per_second": {"r²SCAN+rVV10": 8.3, "HSE06-D3(BJ)": 8.7, "rev-vdW-DF2": 8.2, "RPBE": 7.2, "ωB97M-V": 7.8}, "spread_in_decades": 0.9}, {"celsius": 550, "log10_per_second": {"r²SCAN+rVV10": 9.0, "HSE06-D3(BJ)": 9.3, "rev-vdW-DF2": 8.9, "RPBE": 8.0, "ωB97M-V": 8.6}, "spread_in_decades": 0.7}, {"celsius": 700, "log10_per_second": {"r²SCAN+rVV10": 9.4, "HSE06-D3(BJ)": 9.7, "rev-vdW-DF2": 9.4, "RPBE": 8.6, "ωB97M-V": 9.1}, "spread_in_decades": 0.6}]}]}, "states": {"about": "All of these are r²SCAN+rVV10's, unless a key names another method. An atom's number is its place in the cell, and a bonded neighbour is any atom within about 1.3 times the sum of the covalent radii, which at a saddle can be a mere contact. Energies count from the surface before the step, with any arriving gas far away. An imaginary wavenumber is from DFT's curvature along a direction that the optimiser's model gave, so its size is a lower limit. Stiff vibrations are the harmonic ones above 1300 cm⁻¹, of the atoms around the reacting bonds alone. A slab's gap and edges are those of the whole thin slab at its k-points, surface states and underside included, so they aren't the material's own. Those points omit Γ, so they can overstate even the slab's gap, and serve only to compare states. Where a molecule has no bound empty level, its LUMO is a state of its box. The dipole is the whole cell's, and is positive where its positive end is on top.", "in_order": [{"state": "the surface before the step", "is": "a minimum", "bonded_neighbours_Å": {"Ga5": "As17 2.41, As2 2.42, As3 2.42", "As8": "Ga11 2.42, Ga10 2.42, Ga20 2.47"}, "bader_charges_e": {"Ga5": 0.68, "As8": -0.63}, "gap_eV": {"r²SCAN+rVV10": 1.73, "HSE06-D3(BJ)": 2.11}, "band_edges_from_the_vacuum_eV": {"r²SCAN+rVV10": {"highest_filled": -5.48, "lowest_empty": -3.75}, "HSE06-D3(BJ)": {"highest_filled": -5.66, "lowest_empty": -3.54}}, "dipole_e_Å": -0.12}, {"state": "the arriving gas", "is": "a molecule of SiH₄", "lengths_Å": {"Si73–H74": 1.48}, "stiff_vibrations_per_cm": [2237, 2242, 2243, 2244], "bonded_neighbours_Å": {"Si73": "H76 1.48, H75 1.48, H74 1.48, H77 1.48", "H74": "Si73 1.48"}, "bader_charges_e": {"Si73": 2.77, "H74": -0.69}, "homo_lumo_gap_eV": {"r²SCAN+rVV10": 8.81, "HSE06-D3(BJ)": 9.0}}, {"state": "the path's start", "is": "a minimum", "energy_eV": -0.35, "lengths_Å": {"Si73–As8": 3.85, "H74–Ga5": 2.07, "Si73–H74": 1.51}, "stiff_vibrations_per_cm": [2055, 2237, 2251, 2265], "bonded_neighbours_Å": {"Ga5": "As17 2.42, As2 2.43, As3 2.43", "As8": "Ga11 2.42, Ga10 2.42, Ga20 2.47", "Si73": "H75 1.48, H77 1.48, H76 1.48, H74 1.51", "H74": "Si73 1.51"}, "bader_charges_e": {"Ga5": 0.72, "As8": -0.65, "Si73": 2.75, "H74": -0.7, "sum over the atoms from the gas": 0.01}, "gap_eV": {"r²SCAN+rVV10": 1.77, "HSE06-D3(BJ)": 2.15}, "dipole_e_Å": 0.08}, {"state": "the saddle", "is": "a saddle", "energy_eV": 0.2, "lengths_Å": {"Si73–As8": 2.45, "H74–Ga5": 1.64, "Si73–H74": 2.02}, "angles_deg": {"H74–Si73–As8": 149, "Si73–H74–Ga5": 121}, "imaginary_wavenumber_per_cm": 125, "stiff_vibrations_per_cm": [1534, 2153, 2229, 2249], "bonded_neighbours_Å": {"Ga5": "H74 1.64, As2 2.45, As3 2.46, As17 2.52", "As8": "Ga10 2.44, Ga11 2.44, Ga20 2.54, Si73 2.45", "Si73": "H77 1.47, H76 1.48, H75 1.48, As8 2.45", "H74": "Ga5 1.64"}, "bader_charges_e": {"Ga5": 0.82, "As8": -0.92, "Si73": 2.53, "H74": -0.45, "sum over the atoms from the gas": 0.05}, "gap_eV": {"r²SCAN+rVV10": 1.73, "HSE06-D3(BJ)": 2.12}, "dipole_e_Å": -0.04}, {"state": "the path's end", "is": "a minimum", "energy_eV": -0.28, "lengths_Å": {"Si73–As8": 2.36, "H74–Ga5": 1.56, "Si73–H74": 3.1}, "stiff_vibrations_per_cm": [1896, 2194, 2222, 2256], "bonded_neighbours_Å": {"Ga5": "H74 1.56, As3 2.48, As2 2.48, As17 2.48", "As8": "Si73 2.36, Ga10 2.45, Ga11 2.46, Ga20 2.52", "Si73": "H77 1.48, H76 1.48, H75 1.49, As8 2.36", "H74": "Ga5 1.56"}, "bader_charges_e": {"Ga5": 0.83, "As8": -1.03, "Si73": 2.56, "H74": -0.38, "sum over the atoms from the gas": 0.15}, "gap_eV": {"r²SCAN+rVV10": 1.71, "HSE06-D3(BJ)": 2.11}, "dipole_e_Å": -0.03}]}, "structures": {"about": "Positions in Å of the reacting groups and the atoms that hold them, with the vacuum along +z. The slab is periodic in its plane, so two bonded atoms may be printed a cell apart. The minima and saddles are r²SCAN+rVV10's.", "the path's start": "As2 3.99 1.15 15.48; As3 7.98 1.17 15.50; Ga5 5.98 2.42 14.89; As8 4.00 6.81 15.48; Ga10 1.99 7.99 14.82; Ga11 6.00 7.99 14.82; As17 5.99 4.17 13.23; Ga20 4.00 5.59 13.32; Si73 5.29 3.96 17.72; H74 5.91 3.89 16.34; H75 3.82 3.92 17.57; H76 5.78 2.77 18.46; H77 5.76 5.22 18.33", "the saddle": "As2 3.96 1.02 15.48; As3 8.00 1.09 15.52; Ga5 5.96 2.44 15.30; As8 3.99 7.06 15.27; Ga10 1.83 8.08 14.80; Ga11 6.14 8.11 14.78; As17 5.98 4.08 13.38; Ga20 4.03 5.56 13.23; Si73 4.70 5.09 16.54; H74 5.75 3.37 16.64; H75 3.72 4.15 15.94; H76 4.49 5.26 18.00; H77 6.07 5.42 16.11", "the path's end": "As2 4.03 1.14 15.52; As3 7.96 1.14 15.50; Ga5 6.00 2.64 15.34; As8 3.98 7.05 15.15; Ga10 1.80 8.12 14.76; Ga11 6.19 8.10 14.81; As17 6.00 4.07 13.31; Ga20 4.04 5.47 13.18; Si73 3.76 5.74 17.09; H74 5.99 3.65 16.53; H75 3.25 4.39 16.71; H76 2.77 6.41 17.95; H77 5.08 5.66 17.76"}, "run_times": ["relaxations with the learned potential PET-MAD and D3(BJ) (72 atoms): 32 s on 8 vCPUs (AMD EPYC).", "search for the step's paths with the learned potential PET-MAD and D3(BJ) (77 atoms): 724 s on 16 vCPUs (Intel Xeon).", "r²SCAN+rVV10 relaxation in our DFT code, with the learned potential PET-MAD choosing the steps, 3 runs (72 to 77 atoms): 54 to 73 s each on 16 vCPUs (AMD EPYC, Intel Xeon).", "r²SCAN+rVV10 single point in our DFT code, with a search for lower electronic states, 6 runs (72 to 77 atoms): 107 to 163 s each on 16 vCPUs (AMD EPYC, Intel Xeon).", "r²SCAN+rVV10 relaxation of a molecule in our DFT code, with the learned potential PET-MAD choosing the steps (5 atoms): 19 s on 8 vCPUs (AMD EPYC).", "r²SCAN+rVV10 single point of a molecule in our DFT code, with a search for lower electronic states (5 atoms): 20 s on 8 vCPUs (AMD EPYC).", "r²SCAN+rVV10 search for saddles and their ends in our DFT code, with the learned potential PET-MAD choosing the steps (77 atoms): 1,357 s on 16 vCPUs (Intel Xeon).", "rev-vdW-DF2 single point of a molecule in our DFT code, with a search for lower electronic states (5 atoms): 10 s on 8 vCPUs (AMD EPYC).", "RPBE single point of a molecule in our DFT code, with a search for lower electronic states (5 atoms): 6 s on 8 vCPUs (AMD EPYC).", "HSE06-D3(BJ) single point of a molecule in our DFT code, with a search for lower electronic states (5 atoms): 15 s on 8 vCPUs (AMD EPYC).", "ωB97M-V single point of a molecule in our DFT code, with a search for lower electronic states (5 atoms): 37 s on 8 vCPUs (AMD EPYC).", "rev-vdW-DF2 single point in our DFT code, with a search for lower electronic states (72 atoms): 115 s on 16 vCPUs (Intel Xeon).", "RPBE single point in our DFT code, with a search for lower electronic states (72 atoms): 56 s on 16 vCPUs (AMD EPYC).", "HSE06-D3(BJ) single point in our DFT code, with a search for lower electronic states (72 atoms): 862 s on 16 vCPUs (Intel Xeon).", "ωB97M-V single point in our DFT code, with a search for lower electronic states (72 atoms): 2,926 s on 16 vCPUs (AMD EPYC).", "rev-vdW-DF2 single points on 3 structures in our DFT code, with a search for lower electronic states (77 atoms): 372 s on 16 vCPUs (AMD EPYC).", "RPBE single points on 3 structures in our DFT code, with a search for lower electronic states (77 atoms): 244 s on 16 vCPUs (AMD EPYC).", "HSE06-D3(BJ) single points on 3 structures in our DFT code, with a search for lower electronic states (77 atoms): 5,173 s on 16 vCPUs (Intel Xeon).", "ωB97M-V single points on 3 structures in our DFT code, with a search for lower electronic states (77 atoms): 167 s on one H100.", "r²SCAN+rVV10 force constants by finite differences in our DFT code, 4 runs (72 to 77 atoms): 1,135 to 1,737 s each on 16 vCPUs (AMD EPYC, Intel Xeon).", "r²SCAN+rVV10 force constants by finite differences in our DFT code (5 atoms): 48 s on 8 vCPUs (AMD EPYC)."]}